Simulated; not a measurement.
{"film": "amorphous In–Ga–Zn oxide (In:Ga:Zn = 1:3:6)", "defect": "an added water molecule", "series": "Water molecules in amorphous In–Ga–Zn oxide (In:Ga:Zn = 1:3:6), from site to site", "method": "Plane-wave PAW DFT in our DFT code, at the one k-point (¼, ¼, ¼) and at the film's own fixed lattice. r²SCAN found the structures, with the middle of a smooth cutoff at 330 eV in the searches and then at 540 eV. HSE06, DD-PBE0 and HISS are single points at those structures, at 510 eV. DD-PBE0 has 1/ε∞ = 0.288 of exact exchange, by the film's calculated ε∞, and HISS is a double range-separated hybrid. An even number of electrons was relaxed without spin, and then tested for a lower magnetic state in r²SCAN, but not in the hybrids. \"HSE06, relaxed\" is no single point, but has each structure converged again in HSE06. At each charge DFT relaxed starting structures about the site. Where a first round of those gave a form of the wanted sort, with an even number of electrons, a learned potential proposed more. The lowest form of that sort was taken, which needn't be the lowest in the cell. Where hops were searched, it then settled, step by step, into any lower minimum that it reaches with its charge kept, either over less than 0.2 eV or, if that minimum is no hop away, by a way no higher than its lowest hop. The film wasn't annealed about it. Only the neutral molecule was searched, whole or split into two hydroxyls. For those, each H in turn was also tried on every O within 6 Å of the chosen one, so they needn't be neighbours. The first starts lay within about 3.5 Å of the chosen O, and were followed wherever they relaxed to. No dispersion correction was added, which would lower a molecule's energy in the film. Its turning and rattling are treated as harmonic vibrations, which is crude in a wide void. A formation energy counts from the free molecule at rest. The edges are from a 2×2×2 mesh through Γ. Electrons that spread over more than a quarter of the atoms are the band's, and give no value. Atoms' charges and spins, lengths and harmonic wavenumbers are r²SCAN's, the last with all but the defect's own atoms held. A free energy adds the ideal gases, those atoms' modes and an O₂'s spin states, less the chosen O's three modes for each O of the film that those atoms include or replace, and no other change in the film's vibrations or edges. To see whether the glass itself had relaxed, each of r²SCAN's forms was undone and relaxed, which can miss a gain. A form one hop away wasn't, and may include one. It's the end of a hop that was recorded, and others may end lower. In, Ga and Zn count as bonded to O, F or N within 2.65, 2.35 and 2.5 Å, and to Cl within 0.35 more. Two anions are bonded within 2.1 Å, or 2.3 with Cl. A metal's count of O leaves out an added O₂. Its bond to O is broken or made if it passes that length by 0.15 Å on both sides. Coordinates are in Å from the middle of the defect's anions, or from the O that has most of a lone hole, as are a form's distances to the chosen site and to other forms. The film's change leaves out any atom that is added or taken out, with its bonds.", "film's_making": "The film is modelled by 8 cubic, periodic and stoichiometric cells of 154 atoms, with no surface and no hydrogen of their own. A learned potential cooled each from a melt, at 10 K/ps from 1,900 to 700 K, at no pressure. r²SCAN relaxed the cells to zero pressure, though a cube keeps a shear stress of about 1 GPa, and aged them: it put a vacancy (neutral, and +2) or a proton at each O, or a hydride beside each metal atom, relaxed, undid that and relaxed again, and kept any form that was over 0.04 eV lower with no O–O or metal–metal bond. A wider search can still find lower ones. A sputtered or ALD film isn't made so, and its structure may differ.", "known_errors": "At 30 sites of ten such defects in three compositions, r²SCAN's search was repeated with up to twice the starts and other random shakes. Of their 55 forms, 51 kept their energy within 0.05 eV. The other four differed by 0.3 to 0.5 eV (20 to 35% of r²SCAN's mean gap), two each way, so a search can miss a lower form. In cells four times as large, relaxed again in r²SCAN at the lower cutoff and with no new search, 55 formation energies moved by 0.13 eV, and 39 levels by 0.12 (root mean squares; both about 9% of that gap). Those of charged added O, of two holes and of two trapped electrons moved by up to 0.5. At the same structures, 16 r²SCAN levels differed in VASP by 0.04 eV, and 47 formation energies by 0.08 (root mean squares; 3 and 6% of that gap).", "lab_check": "No energy or level of this defect in an amorphous film was compared with a measurement, so those and their trends with composition are unchecked. In crystals, the enthalpies of making Zn(OH)₂, GaOOH and In(OH)₃ from their metals' oxides and water vapour were compared with measured ones, at 298 K and with r²SCAN's harmonic modes. HSE06's were 20% off (0.14 eV for each H₂O; a root mean square), within our bar of 0.2 eV, DD-PBE0's 19%, HISS's 18% and r²SCAN's 6%. HSE06's changes between metals were off by 97% of the measured changes (0.2 eV), which misses our bar of 50%, mostly as it binds GaOOH's water too weakly. The other hybrids' were about as far off, and r²SCAN's by 25%.", "cell": {"atoms": "In7 Ga21 Zn42 O84", "side_Å": 12.36, "film's_density_g/cm³": 5.44}, "site": "cell 5, site 142, an O that was chosen beside its cell's widest void", "cell's_gap_eV": {"r²SCAN": 1.35, "HSE06": 2.53, "DD-PBE0": 3.6, "HISS": 3.42, "HSE06, relaxed": 2.58}, "charges": [{"charge": "0", "starting_structures": "168", "it_is": "two hydroxyls", "its_anions": [{"atom": "O", "its_metals_(and_how_many_O_each_has)": "Ga at 1.93 Å (4 O), Zn at 2.18 Å (4 O), In at 2.28 Å (6 O)", "Bader_charge_e": -1.31}, {"atom": "O", "its_metals_(and_how_many_O_each_has)": "Zn at 2.00 Å (5 O), Zn at 2.08 Å (4 O), Ga at 2.12 Å (5 O)", "Bader_charge_e": -1.27}], "hydrogen": [{"nearest_O_Å": 0.967, "next_O_Å": 2.2, "between_those_O_Å": 2.53, "nearest_O's_metals": "Zn at 2.00 Å (5 O), Zn at 2.08 Å (4 O), Ga at 2.12 Å (5 O)", "other_H_Å": 6.993, "Bader_charge_e": 0.58}, {"nearest_O_Å": 1.034, "next_O_Å": 1.5, "between_those_O_Å": 2.53, "nearest_O's_metals": "Ga at 1.93 Å (4 O), Zn at 2.18 Å (4 O), In at 2.28 Å (6 O)", "other_H_Å": 6.993, "Bader_charge_e": 0.64}], "from_the_chosen_site_Å": 3.37, "film's_change": {"furthest_move": "Zn by 1.14 Å", "move_over_0.5_Å": "1 Zn and 2 O", "bonds_broken": "1 Ga–O and 3 Zn–O"}, "atoms_within_3.5_Å_xyz": "O 1.60 0.67 0.53; O 0.61 -1.61 -1.02; O -0.49 -0.37 2.11; In 0.28 -2.12 0.89; Ga 0.66 1.13 2.05; H -2.01 0.82 -1.57; In 0.79 -0.38 -2.65; O 1.19 1.59 -2.22; Zn 2.33 1.94 -0.74; Zn -2.13 -1.80 -1.47; Ga 3.03 -0.40 1.01; O -2.49 1.52 1.40; O -1.28 -0.78 -2.88; O -1.68 -2.81 0.21; Ga -2.29 -0.02 2.36; Zn -0.34 2.70 -1.87; O 2.04 -1.54 2.22; O -2.04 1.54 -2.22; O 0.21 2.89 1.94", "its_own_atoms'_wavenumbers_cm⁻¹": [3711, 2428, 1276, 1101, 886, 679, 474, 473, 387, 343, 330, 274], "formation_energy_eV": {"r²SCAN": -0.95, "HSE06": -0.71, "DD-PBE0": -0.82, "HISS": -1.17, "HSE06, relaxed": -0.71}, "to_add_for_a_free_energy_eV": {"against": "0.01 bar of H₂O", "100 °C": 0.84}, "lowest_form_of_the_other_sort": {"it_is": "a whole molecule", "its_anions": [{"atom": "O", "its_metals_(and_how_many_O_each_has)": "Zn at 2.03 Å (5 O)", "Bader_charge_e": -1.27}], "hydrogen": [{"nearest_O_Å": 1.025, "next_O_Å": 1.48, "between_those_O_Å": 2.48, "nearest_O's_metals": "Zn at 2.03 Å (5 O)", "other_H_Å": 1.525, "Bader_charge_e": 0.63}, {"nearest_O_Å": 0.995, "next_O_Å": 1.71, "between_those_O_Å": 2.64, "nearest_O's_metals": "Zn at 2.03 Å (5 O)", "other_H_Å": 1.525, "Bader_charge_e": 0.61}], "from_the_chosen_site_Å": 2.36, "film's_change": {"furthest_move": "O by 0.38 Å"}, "atoms_within_3.5_Å_xyz": "O 0.00 0.00 0.00; H -0.72 -0.67 0.15; H 0.42 -0.42 -0.84; Zn -0.75 1.76 -0.67; O 0.73 -1.30 -1.98; O -1.62 -2.06 -0.27; O 0.97 2.46 0.34; O -0.49 0.60 2.63; Ga 0.65 1.99 2.11; O -2.43 0.71 -1.58; Zn 0.17 -2.90 -0.76; Zn -2.21 0.90 1.94; Ga -2.72 -1.12 -1.36; O -2.13 2.39 0.62; Ga -0.23 -1.10 3.25; O -3.39 -0.20 0.85", "its_own_atoms'_wavenumbers_cm⁻¹": [3162, 2598, 1680, 1137, 997, 721, 428, 271, 233], "formation_energy_eV": {"r²SCAN": -0.68, "HSE06": -0.42, "DD-PBE0": -0.47, "HISS": -0.6, "HSE06, relaxed": -0.42}, "to_add_for_a_free_energy_eV": {"against": "0.01 bar of H₂O", "100 °C": 0.85}}}], "two_hydroxyls_over_the_whole_molecule_eV": {"r²SCAN": -0.26, "HSE06": -0.29, "DD-PBE0": -0.35, "HISS": -0.56, "HSE06, relaxed": -0.29}, "note_on_the_runs": "A run of rough relaxations has up to four, with the time of all and the steps of the longest.", "run_times": ["rough r²SCAN relaxations of a search, in our DFT code, 46 runs (154 to 157 atoms): 52 to 1,443 s each on 4 vCPUs (AMD EPYC, Intel Xeon).", "relaxations with a learned potential, and not DFT (157 atoms): 5 s on one shared H100.", "r²SCAN relaxation and single point, in our DFT code, 3 runs (154 to 157 atoms): 171 to 361 s each on 8 vCPUs (AMD EPYC, Intel Xeon).", "single points in HSE06, DD-PBE0, HISS, with the search for lower states, in our DFT code, 2 runs (157 atoms): 38 to 66 s each on one H100.", "HSE06 relaxation and single point, in our DFT code, 2 runs (157 atoms): 29 to 43 s each on one H100.", "r²SCAN force constants by finite differences, in our DFT code, 3 runs (154 to 157 atoms): 229 to 1,149 s each on 8 vCPUs (Intel Xeon).", "the molecule H₂O in each method, with its modes, in our DFT code (3 atoms): 207 s on 8 vCPUs (AMD EPYC 9755).", "r²SCAN relaxation and single point, in our DFT code (154 atoms): 11 s on one H200.", "single points in HSE06, DD-PBE0, HISS, with the search for lower states, in our DFT code (154 atoms): 50 s on one H200.", "HSE06 relaxation and single point, in our DFT code (154 atoms): 19 s on one H200.", "single points in r²SCAN, HSE06, DD-PBE0, HISS, with the search for lower states, in our DFT code (154 atoms): 94 s on one H200.", "single points in HSE06, with the search for lower states, in our DFT code (154 atoms): 34 s on one H200."]}